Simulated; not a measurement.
{"series": "Permittivity and gap: perovskite SrTiO₃ with 1 M for Ti in 4 formula units, stress-free", "what_changes": "M", "about": "These values are gathered from the members' own records, and the series may have further members that aren't given here. A pair of members is compared in the methods that have both. The methods disagree on it if two put it in opposite orders, each by more than any stated margin, and it's otherwise too close to tell if one is within that margin. Signs are counted likewise. A percentage is null where the mean size is within the margin. Agreement between methods doesn't show that they're right.", "quantities": [{"quantity": "1000 over the mean static permittivity", "methods_and_checks": ["DFT in VASP at 0 K, in small ordered cells, from structures that the learned potential PET-MAD proposed. Each functional has its own relaxations. A ferroelectric cell's permittivity is that of one frozen domain. So a dopant or strain that makes it more polar can lower it here, and yet raise it at room temperature, by bringing the Curie point nearer. No such permittivity has a check against measurements. Of the checks against measurements that bear on such cells, r²SCAN+rVV10 passed 2 and missed 3, as the members' records say. It missed the check of changes with doping and alloying. A doped cell is one arrangement in one shape of cell, either of which can decide the sign of a change. Undoped SrTiO₃ is slightly ferroelectric here in r²SCAN+rVV10 and PBEsol, but not in the LDA, so a change that undoes this can raise its permittivity. The real crystal isn't polar even when cold, because of its ions' quantum motion, which is left out here."], "members": [{"member": "C", "note": "By formal charges, its ions' shifts give a polarisation in µC/cm² of 54.3 in r²SCAN+rVV10, 55.4 in PBEsol and 54.7 in the LDA. Its own record lists a doubt.", "r²SCAN+rVV10": 19.1, "PBEsol": 15.9, "LDA": 22.2}, {"member": "Ce", "note": "By formal charges, its ions' shifts give a polarisation in µC/cm² of 21.5 in r²SCAN+rVV10, 25 in PBEsol and 23.3 in the LDA. Its own record lists a doubt.", "r²SCAN+rVV10": 21.4, "PBEsol": 23.0, "LDA": 20.8}, {"member": "Ge", "r²SCAN+rVV10": 7.0, "PBEsol": 4.7, "LDA": 9.4}, {"member": "Hf", "note": "By formal charges, its ions' shifts give a polarisation in µC/cm² of 9.8 in r²SCAN+rVV10, 13 in PBEsol and 8.4 in the LDA. Its own record lists a doubt.", "r²SCAN+rVV10": 4.8, "PBEsol": 10.3, "LDA": 4.7}, {"member": "Si", "r²SCAN+rVV10": 9.4, "PBEsol": 8.0, "LDA": 11.8}, {"member": "Zr", "note": "By formal charges, its ions' shifts give a polarisation in µC/cm² of 11.4 in r²SCAN+rVV10, 14.5 in PBEsol and 9.9 in the LDA. Its own record lists a doubt.", "r²SCAN+rVV10": 7.2, "PBEsol": 11.1, "LDA": 5.1}], "agreement": {"margin": 0.4, "all methods": {"on_each_member's_sign": {"agree": 6, "disagree": 0}, "on_each_pair's_order": {"agree": 9, "disagree": 5, "too_close_to_tell": 1}}, "PBEsol against r²SCAN+rVV10": {"on_each_member's_sign": {"agree": 6, "disagree": 0}, "on_each_pair's_order": {"agree": 11, "disagree": 3, "too_close_to_tell": 1}, "mean_difference": 0.683, "mean_absolute_difference_as_percent_of_the_mean_size": 26.0, "mean_absolute_difference_in_changes_between_members_as_percent_of_their_mean_size": 53.6}, "LDA against r²SCAN+rVV10": {"on_each_member's_sign": {"agree": 6, "disagree": 0}, "on_each_pair's_order": {"agree": 12, "disagree": 1, "too_close_to_tell": 2}, "mean_difference": 0.85, "mean_absolute_difference_as_percent_of_the_mean_size": 15.5, "mean_absolute_difference_in_changes_between_members_as_percent_of_their_mean_size": 30.9}}}, {"quantity": "the permittivity between fields of ±1 MV/cm along the most polarisable axis", "methods_and_checks": ["DFT in VASP at 0 K, in small ordered cells, from structures that the learned potential PET-MAD proposed. Each functional has its own relaxations. Of the checks against measurements that bear on such cells, r²SCAN+rVV10 passed none and missed 1, as the members' records say. A doped cell is one arrangement in one shape of cell, either of which can decide the sign of a change."], "members": [{"member": "C", "note": "Its own record lists a doubt.", "r²SCAN+rVV10": 64.9, "PBEsol": 79.1, "LDA": 55.4}, {"member": "Ce", "note": "The field switches it in r²SCAN+rVV10 and the LDA. Its own record lists a doubt.", "r²SCAN+rVV10": 198.0, "PBEsol": 55.4, "LDA": 205.0}, {"member": "Ge", "r²SCAN+rVV10": 111.0, "PBEsol": 129.0, "LDA": 97.9}, {"member": "Hf", "note": "The field switches it in every functional. Its own record lists a doubt.", "r²SCAN+rVV10": 152.0, "PBEsol": 171.0, "LDA": 139.0}, {"member": "Si", "r²SCAN+rVV10": 102.0, "PBEsol": 112.0, "LDA": 85.2}, {"member": "Zr", "note": "The field switches it in every functional. Its own record lists a doubt.", "r²SCAN+rVV10": 163.0, "PBEsol": 193.0, "LDA": 159.0}], "agreement": {"margin": 4.8, "all methods": {"on_each_member's_sign": {"agree": 6, "disagree": 0}, "on_each_pair's_order": {"agree": 10, "disagree": 5}}, "PBEsol against r²SCAN+rVV10": {"on_each_member's_sign": {"agree": 6, "disagree": 0}, "on_each_pair's_order": {"agree": 10, "disagree": 5}, "mean_difference": -8.57, "mean_absolute_difference_as_percent_of_the_mean_size": 29.6, "mean_absolute_difference_in_changes_between_members_as_percent_of_their_mean_size": 100.5}, "LDA against r²SCAN+rVV10": {"on_each_member's_sign": {"agree": 6, "disagree": 0}, "on_each_pair's_order": {"agree": 15, "disagree": 0}, "mean_difference": -8.23, "mean_absolute_difference_as_percent_of_the_mean_size": 8.0, "mean_absolute_difference_in_changes_between_members_as_percent_of_their_mean_size": 16.8}}}, {"quantity": "the gap, in eV", "methods_and_checks": ["DFT in VASP at 0 K, in small ordered cells, from structures that the learned potential PET-MAD proposed. Each functional has its own relaxations, but for the hybrids and any G₀W₀, which are on the r²SCAN+rVV10 structures. Of the checks against measurements that bear on such cells, HSE06 passed 1 and missed none, as the members' records say. A doped cell is one arrangement in one shape of cell, either of which can decide the sign of a change."], "members": [{"member": "C", "note": "Its own record lists a doubt.", "r²SCAN+rVV10": 2.66, "PBEsol": 2.3, "LDA": 2.27, "HSE06": 3.84, "dielectric-dependent hybrid": 4.23}, {"member": "Ce", "note": "Its own record lists a doubt.", "r²SCAN+rVV10": 2.66, "PBEsol": 2.43, "LDA": 2.28, "HSE06": 3.97, "dielectric-dependent hybrid": 4.07}, {"member": "Ge", "r²SCAN+rVV10": 2.35, "PBEsol": 2.01, "LDA": 2.04, "HSE06": 3.49, "dielectric-dependent hybrid": 3.54}, {"member": "Hf", "note": "Its own record lists a doubt.", "r²SCAN+rVV10": 2.51, "PBEsol": 2.23, "LDA": 2.09, "HSE06": 3.64, "dielectric-dependent hybrid": 3.74}, {"member": "Si", "r²SCAN+rVV10": 2.24, "PBEsol": 1.91, "LDA": 1.95, "HSE06": 3.36, "dielectric-dependent hybrid": 3.41}, {"member": "Zr", "note": "Its own record lists a doubt.", "r²SCAN+rVV10": 2.55, "PBEsol": 2.27, "LDA": 2.1, "HSE06": 3.69, "dielectric-dependent hybrid": 3.77}], "agreement": {"margin": 0.02, "all methods": {"on_each_member's_sign": {"agree": 6, "disagree": 0}, "on_each_pair's_order": {"agree": 13, "disagree": 1, "too_close_to_tell": 1}}, "PBEsol against r²SCAN+rVV10": {"on_each_member's_sign": {"agree": 6, "disagree": 0}, "on_each_pair's_order": {"agree": 14, "disagree": 0, "too_close_to_tell": 1}, "mean_difference": -0.303, "mean_absolute_difference_as_percent_of_the_mean_size": 12.2, "mean_absolute_difference_in_changes_between_members_as_percent_of_their_mean_size": 28.7}, "LDA against r²SCAN+rVV10": {"on_each_member's_sign": {"agree": 6, "disagree": 0}, "on_each_pair's_order": {"agree": 13, "disagree": 0, "too_close_to_tell": 2}, "mean_difference": -0.373, "mean_absolute_difference_as_percent_of_the_mean_size": 15.0, "mean_absolute_difference_in_changes_between_members_as_percent_of_their_mean_size": 37.1}, "HSE06 against r²SCAN+rVV10": {"on_each_member's_sign": {"agree": 6, "disagree": 0}, "on_each_pair's_order": {"agree": 14, "disagree": 0, "too_close_to_tell": 1}, "mean_difference": 1.17, "mean_absolute_difference_as_percent_of_the_mean_size": 46.9, "mean_absolute_difference_in_changes_between_members_as_percent_of_their_mean_size": 35.8}, "dielectric-dependent hybrid against r²SCAN+rVV10": {"on_each_member's_sign": {"agree": 6, "disagree": 0}, "on_each_pair's_order": {"agree": 14, "disagree": 0, "too_close_to_tell": 1}, "mean_difference": 1.3, "mean_absolute_difference_as_percent_of_the_mean_size": 52.0, "mean_absolute_difference_in_changes_between_members_as_percent_of_their_mean_size": 87.0}}}]}